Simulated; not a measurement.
{"formula": "CdS", "space_group": "F-43m", "property": "band gap", "method": {"name": "HSE06, without phonons or spin–orbit coupling, but for the values that name the coupling", "program": "dft", "known_error": "In our tests on 150 semiconductors to which it gave 1 to 4 eV, HSE06 missed the measured gap by 0.3 eV on average, and was up to about 1 eV too narrow in ionic ones."}, "structure": {"cell": {"a": 5.878}, "sites": [["Cd", "4a", 0, 0, 0], ["S", "4c", 0.25, 0.25, 0.25]], "relaxed_in": "r²SCAN", "starting_structure": "a measured one from the Crystallography Open Database"}, "values": {"band_gap_eV": 2.11, "gap_type": "direct", "valence_top_at": "Γ", "conduction_bottom_at": "Γ", "least_direct_gap_eV": 2.11, "band_gap_with_spin_orbit_eV": 2.1}, "measured": ["The measured band gap is 2.5 eV, at an unstated temperature, taken here to be of the form with space group F-43m (quoted by Jana and Śmiga, arXiv:2611.38481, 2026).", "A measured gap includes the effects of vibrations and of spin–orbit coupling, which usually narrow it, and an optical one is lower again by the exciton's binding. Where the gap is indirect, a value that isn't said to be direct or indirect may be the lowest direct gap.", "Measured: band gap 2.5 eV.", "Measured: band gap 2.4 eV (sphalerite).", "Measured: band gap 2.42 eV (sphalerite, 298 K).", "Measured: band gap 2.4 eV (zincblende, 300 K, direct).", "Measured: band gap 2.5 eV (β, zincblende)."], "ground_state": {"method": "r²SCAN", "program": "dft", "energy_above_hull_meV_per_atom": 0, "band_gap_eV": 1.54, "magnetic_order": "none"}, "notes_on_the_results": {"notes": ["The gap with spin–orbit coupling is HSE06's, less the 0.01 eV that the coupling takes from the gap in r²SCAN on this structure."]}, "run_times": {"this_property": ["HSE06 single point (2 atoms, 6×6×6 k-mesh): 4 s on 16 vCPUs (Intel Xeon).", "r²SCAN+SOC single point with band energies (2 atoms, 6×6×6 k-mesh, with a search for the band edges): 11 s on 4 vCPUs (Intel Xeon).", "Together these used 1.8 vCPU-minutes.", "Of these, the runs added for a study of the band edges with spin–orbit coupling used 44 vCPU-seconds."]}}